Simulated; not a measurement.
{"property": "XPS core-level shifts at a defect", "host": "rhombohedral LaAlO₃", "formula": "LaAlO3", "space_group": "R-3c", "defect": "F on a site of O next to a vacancy of La", "symbol": "F_O–v_La(-2)", "charge": -2, "series": ["Core-level shifts of F in rhombohedral LaAlO₃", "Core-level shifts of the host's atoms around a guest on a site of O next to a vacancy of La in rhombohedral LaAlO₃"], "method": "Every value is calculated by DFT, and not measured, in the plane-wave PAW program VASP 6.6.1. The cell has 160 sites, on a lattice from r²SCAN in our DFT code, with one mean-value k-point, a cutoff of 410 eV and the PAW files Al_GW, F, La and O. The start is the lowest state of this charge in an earlier search of many sites, shapes and spins, in r²SCAN and HSE06. Its relaxation is in the meta-GGA r²SCAN, as a closed shell. That state's bonds, charges and core levels are used to choose at most three atoms, within 5.5 Å of the defect. On that structure, r²SCAN, the screened hybrid HSE06 and the GGA PBEsol give each one's binding energy as the difference of two total energies (ΔSCF), without and with a whole core hole. Its electron leaves the cell, the valence electrons relax, and the atoms and the other core electrons are held. The hole has no spin, and there is no spin–orbit coupling. Such an energy holds a constant of the PAW file, so only its shift is given, from a reference in the same supercell. Our own code aligns each cell with the perfect one by its far atoms' core levels, and takes out the potential of a charged defect's images, as Kumagai and Oba's point charges (Phys. Rev. B 89, 195205) in the crystal's calculated static permittivity. Bader charges are from critic2, with the smooth valence density summed in the whole density's basins, so they can differ from all-electron ones. The warm-ups start from neutral atoms' density, which in a charged cell draws a harmless warning from VASP's mixer (BRMIX).", "definitions": "A positive shift is to a higher binding energy. It's that between two peaks of one sample, with one Fermi level, in the limit of few defects. A defect that moves the Fermi level also moves all the peaks together, which isn't counted. A charged defect's own potential is counted, with no screening by free carriers or by a nearby defect of the other sign. The initial-state part is from the Kohn–Sham core level in the ground state, and the screening part is the rest, which is negative where the electrons screen the hole better than at the reference. The final state is the one that an SCF with a closed shell reached, and there are no satellites, widths or intensities. Few atoms lie beside a dilute defect, so a shift doesn't show that its peak could be seen. A small v is a vacancy.", "lab_check": "This method missed its lab check, whose mark was a mean miss of 25%. On 36 shifts of a host's atom with one or two known bonds changed, r²SCAN's mean miss was 0.63 eV, or 56% of the measured shifts' mean size (59% in HSE06 and 52% in PBEsol). Of the 34 that were measured at 0.3 eV or more, it gave 33 the right sign and 1 almost no shift, but it gave the smaller shift of Si–H in silicon the wrong sign. All are lines of O, C, Si, Ge or As, so no metal's line was checked, and none was measured at a lone defect in a bulk crystal. They are of the same bond at a surface, at an interface or in a film, where its strain, screening and charge differ. Our shift was too large in 13 of the 14 where our defect was charged (mostly O–H), and too small in 15 of the 22 where it was neutral. On 6 shifts between two forms of a guest, mostly in heavily doped or implanted samples, r²SCAN's mean miss was 2.55 eV (89%), with every sign right. Most of that miss is from two shifts in SiO₂ between forms of opposite charge, which it made about 2.5 times too large.", "known_error": "In our tests in r²SCAN, a cell about twice as large moved 35 shifts at 16 charged defects by a mean 0.02 eV (1.5% of their mean size) and at most 0.08, and 12 shifts at 6 neutral ones by a mean 0.04 eV (6%) and at most 0.15, at a deep defect in silicon. A cutoff of 600 eV with harder PAW files for the light elements moved 20 shifts by a mean 0.01 eV (0.7%). Like atoms' core levels in the perfect cells differ by up to 0.04 eV, and mostly by under 0.01, so a shift of under 0.1 eV means little. Searching 61 defects again, with three times the random moves, found a lower state at 7 of their 183 stable charges (4%).", "notes": ["In our tests on a few gas molecules, the frozen core of this PAW file for Al put two Al 2p shifts a mean 0.15 eV (12%) off all-electron ΔSCF's in PySCF."], "lines": [{"line": "F 1s", "atom": "F1", "which": "the defect's own F", "neighbours_in_r²SCAN": "2 Al at 1.98 Å and 3 La at 2.70 to 2.93 Å", "Bader_charge_in_r²SCAN_e": -0.9, "against": "the line of F_O(+1) in the same crystal", "shift_eV": {"r²SCAN": -0.76, "HSE06": -0.78, "PBEsol": -0.72}, "agreement_between_methods": "The three methods agree on the sign. They span 0.06 eV, or 8% of their mean size.", "parts_in_r²SCAN_eV": {"initial_state": -0.87, "screening": 0.11}, "alignment_and_images_included_in_r²SCAN_eV": -0.59, "reference_sites_in_r²SCAN": [{"neighbours": "2 Al at 2.02 Å and 4 La at 2.60 to 2.90 Å", "Bader_charge_e": -0.91}]}, {"line": "Al 2p", "atom": "Al2", "which": "the Al whose bonds the defect changes most, or one of several such, which is on or near a site of its own, 2.0 Å from the nearest part of the defect", "neighbours_in_r²SCAN": "5 O at 1.86 to 1.91 Å and 1 F at 1.98 Å", "Bader_charge_in_r²SCAN_e": 2.52, "against": "the line of Al in the perfect crystal", "shift_eV": {"r²SCAN": 0.15, "HSE06": 0.15, "PBEsol": 0.13}, "agreement_between_methods": "The three methods agree on the sign. They span 0.02 eV, or 14% of their mean size.", "parts_in_r²SCAN_eV": {"initial_state": 0.1, "screening": 0.05}, "alignment_and_images_included_in_r²SCAN_eV": -0.46, "reference_sites_in_r²SCAN": [{"neighbours": "6 O at 1.90 Å", "Bader_charge_e": 2.52}]}, {"line": "O 1s", "atom": "O10", "which": "the O whose bonds the defect changes most, or one of several such, which is on or near a site of its own, 2.7 Å from the nearest part of the defect", "neighbours_in_r²SCAN": "2 Al at 1.86 to 1.87 Å and 3 La at 2.53 to 2.66 Å", "Bader_charge_in_r²SCAN_e": -1.55, "against": "the line of O in the perfect crystal", "shift_eV": {"r²SCAN": -0.45, "HSE06": -0.47, "PBEsol": -0.43}, "agreement_between_methods": "The three methods agree on the sign. They span 0.04 eV, or 9% of their mean size.", "parts_in_r²SCAN_eV": {"initial_state": -0.55, "screening": 0.1}, "alignment_and_images_included_in_r²SCAN_eV": -0.46, "reference_sites_in_r²SCAN": [{"neighbours": "2 Al at 1.90 Å and 4 La at 2.52 to 2.85 Å", "Bader_charge_e": -1.55}]}], "structure_in_r²SCAN": {"shape": "One F lies on a 6-fold site of O, with 2 Al at 1.98 Å and 2 La at 2.70 Å. A 12-fold site of La is empty, 2.46 Å from the F.", "largest_force_eV_per_Å": 0.03, "triplet_above_the_closed_shell_at_this_structure_and_k_point_eV": 4.53, "nearest_and_most_shifted_atoms": {"columns": "atom, x, y and z (Å from the defect's middle), Bader charge (e), and initial-state shift (eV; Al 2p, F 1s, La 3d and O 1s) from its own site in the perfect crystal, or for one of the defect's own atoms from its reference", "rows": ["F1 0.615 -1.066 -0.001 -0.90 -0.87", "Al2 -0.682 -2.042 1.137 +2.52 +0.10", "Al3 2.111 -0.430 -1.136 +2.52 +0.09", "O4 0.854 -2.683 2.068 -1.56 -0.16", "O5 1.900 -2.079 -2.069 -1.56 -0.16", "O6 -0.452 -3.485 -0.085 -1.56 -0.16", "O7 3.243 -1.352 0.087 -1.56 -0.16", "La8 -0.655 -1.984 -2.199 +2.16 -0.16", "La9 2.047 -0.424 2.199 +2.16 -0.16", "O10 0.709 3.426 0.052 -1.55 -0.55", "O11 -3.322 1.100 -0.049 -1.55 -0.54", "O12 -0.730 -0.590 2.308 -1.55 -0.34", "O13 0.880 0.339 -2.308 -1.55 -0.34", "O14 -2.080 -1.411 0.069 -1.55 -0.31", "O15 2.264 1.095 -0.066 -1.55 -0.31", "O16 -1.935 1.944 2.234 -1.55 -0.50", "O17 -0.713 2.648 -2.233 -1.55 -0.50", "O18 -1.918 0.105 -2.270 -1.55 -0.43", "O19 0.872 1.716 2.273 -1.55 -0.43"]}, "references": {"F_O(+1)": "One F lies on a 6-fold site of O, with 2 Al at 2.02 Å and 2 La at 2.60 to 2.73 Å."}, "primitive_cell_Å": ["-2.6844 1.5498 4.3704", "-2.6844 -1.5498 -4.3704", "0.0000 -3.0997 4.3704"], "supercell_matrix": [[-1, 1, -1], [-1, 1, 3], [3, 1, -1]], "nearest_image_Å": 13.1}, "run_times": ["r²SCAN relaxation in VASP, with core levels and a triplet's single point, 2 runs (159 to 160 atoms): 1,099 to 2,956 s each on 16 vCPUs (AMD EPYC, Intel Xeon).", "r²SCAN relaxation of the perfect cell in VASP, with core levels (160 atoms): 335 s on 16 vCPUs (Intel Xeon).", "r²SCAN single point in VASP, and its Bader charges in critic2, 3 runs (159 to 160 atoms): 338 to 2,213 s each on 16 vCPUs (AMD EPYC, Intel Xeon).", "r²SCAN single points without a core hole and with each, in VASP, from a semilocal warm-up, 4 runs (159 to 160 atoms): 584 to 3,634 s each on 16 vCPUs (AMD EPYC, Intel Xeon).", "HSE06 single point without a core hole, in VASP, from a semilocal warm-up, 3 runs (159 to 160 atoms): 1,515 to 2,048 s each on 16 vCPUs (AMD EPYC).", "HSE06 single point with a core hole, in VASP, from a semilocal warm-up, 6 runs (159 to 160 atoms): 1,308 to 3,322 s each on 16 vCPUs (AMD EPYC, Intel Xeon).", "PBEsol single points without a core hole and with each, in VASP, from a semilocal warm-up, 4 runs (159 to 160 atoms): 439 to 768 s each on 16 vCPUs (AMD EPYC, Intel Xeon).", "PBEsol single point without a core hole, in VASP, from a semilocal warm-up (160 atoms): 353 s on 16 vCPUs (AMD EPYC)."]}